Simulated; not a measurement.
{"material": "amorphous Tm₀.₉Ti₀.₁O₁.₅₅ on 4H-SiC", "family": "amorphous insulators on GaN and silicon carbide", "design": {"channel": "4H-SiC", "host": "Tm", "guest": "Ti", "share": 0.1, "nitrogen": 0}, "what": "one periodic stack of amorphous Tm₀.₉Ti₀.₁O₁.₅₅ and 4H-SiC(0001), with two interfaces", "formula": "Ti4Tm32C120H24O68Si120", "method": "Quenched from the melt with the learned potential PET-MAD, and partly relaxed in r²SCAN (our DFT code) with the channel's inner planes held. The barriers use this stack's line-up, HSE06 edges for the channel, and dielectric-dependent PBE0 edges for the vibrating glass. The channel is two mirrored halves, whose backs are capped with hydrogen and face each other across a gap.", "check_against_measurements": {"summary": "Barriers for holes were compared with 18 photoemission values from three groups, mostly of simple oxides on GaN. A change of insulator within one group's values was 0.63 eV off, against 1.03 eV for predicting no change, but among the metal oxides alone it was hardly better than predicting no change. Barriers for electrons failed the same check (1.6 eV off, no better than no change), and oxynitrides, the interface's own dipole and the other properties are unchecked.", "properties": {"barrier for holes": {"bar": "missed, with an error in a change of 0.63 eV, where 0.5 was allowed and predicting no change gives 1.03", "least_change_taken_as_resolved": "0.65 eV"}}, "failed": {"barrier for electrons": "an error in a change of 1.63 eV, against a bar of 0.50 and 1.60 for predicting no change"}}, "known_limit": "Against 12 measured cases on GaN and SiC, ten of this method's conduction edges were within about 0.8 eV, as often high as low. MgO's was about 3 eV too low, and that of an oxide of Al and Ti 1.5 eV too high. So a change in the barrier for electrons between insulators was no better than predicting none. Where our DFT code holds a lanthanide's 4f shell in the core, it uses pslibrary's PAW files with an added f projector. That projector was set by agreement with VASP, so a repeat in VASP isn't wholly independent.", "caveats": ["The learned potential treated Tm as Lu. DFT has Tm with its 4f shell in the core, so the edges leave out any 4f levels.", "By our own rule, a cell is partly crystallised if its cations' strongest Bragg peak is over half a perfect crystal's. Glassy ones have 0.15 to 0.4 of it, and some lie between.", "The hybrid's gaps of these glasses can miss those of real films by about 2 eV either way. Silica's is 9.9 eV against a measured 8.9 (Afanas'ev and Stesmans, 2000), and MgO's barriers on GaN are 2.3 eV for holes and 0.1 for electrons, against a measured 1.2 and 2.8 (Supardan and colleagues, 2019)."], "quench_ps": 13.8, "partly_crystallised": false, "strongest_bragg_peak_of_the_cations": 0.31, "barriers_ev": {"electrons": -0.123, "holes": 2.651}, "r2scan_gap_at_one_k_point_ev": 1.941, "largest_force_left_ev_angstrom": 0.085, "structure_from_learned_potential": {"lattice_angstrom": [[9.228, 5.328, 0.0], [-9.228, 5.328, 0.0], [0.0, 0.0, 44.432]], "sites_fractional": [["Si", 0.9987, 0.5038, 0.6169], ["Si", 0.1613, 0.8324, 0.6173], ["Si", 0.0011, 0.0042, 0.618], ["Si", 0.1673, 0.3337, 0.6175], ["Si", 0.3318, 0.6697, 0.6163], ["Si", 0.3334, 0.1699, 0.6192], ["Si", 0.503, 0.5007, 0.6146], ["Si", 0.6638, 0.8323, 0.6165], ["Si", 0.4983, 0.0006, 0.6167], ["Si", 0.6665, 0.3347, 0.6164], ["Si", 0.8284, 0.6656, 0.6166], ["Si", 0.8313, 0.167, 0.6159], ["C", 0.1651, 0.6682, 0.6024], ["C", 0.3308, 0.0007, 0.604], ["C", 0.1677, 0.1684, 0.6031], ["C", 0.3334, 0.5016, 0.6031], ["C", 0.4991, 0.8351, 0.6024], ["C", 0.4995, 0.3321, 0.6023], ["C", 0.6661, 0.6689, 0.6014], ["C", 0.8321, 0.0002, 0.603], ["C", 0.6648, 0.1671, 0.6026], ["C", 0.832, 0.5006, 0.6023], ["C", 0.9969, 0.8345, 0.6033], ["C", 0.0, 0.3354, 0.6033], ["Si", 0.1663, 0.667, 0.5601], ["Si", 0.3326, 0.0002, 0.5608], ["Si", 0.167, 0.1669, 0.5606], ["Si", 0.333, 0.5001, 0.5603], ["Si", 0.4999, 0.8337, 0.56], ["Si", 0.4996, 0.3325, 0.5601], ["Si", 0.6669, 0.6673, 0.5596], ["Si", 0.8333, 0.9998, 0.5603], ["Si", 0.6661, 0.1667, 0.56], ["Si", 0.8331, 0.5, 0.56], ["Si", 0.9995, 0.8337, 0.5605], ["Si", 0.0002, 0.3337, 0.5605], ["C", 0.1667, 0.5, 0.5461], ["C", 0.3333, 0.8333, 0.5461], ["C", 0.1667, 1.0, 0.5461], ["C", 0.3333, 0.3333, 0.5461], ["C", 0.5, 0.6667, 0.5461], ["C", 0.5, 0.1667, 0.5461], ["C", 0.6667, 0.5, 0.5461], ["C", 0.8333, 0.8333, 0.5461], ["C", 0.6667, 1.0, 0.5461], ["C", 0.8333, 0.3333, 0.5461], ["C", 0.0, 0.6667, 0.5461], ["C", 0.0, 0.1667, 0.5461], ["Si", 0.1667, 0.5, 0.5034], ["Si", 0.3333, 0.8333, 0.5034], ["Si", 0.1667, 1.0, 0.5034], ["Si", 0.3333, 0.3333, 0.5034], ["Si", 0.5, 0.6667, 0.5034], ["Si", 0.5, 0.1667, 0.5034], ["Si", 0.6667, 0.5, 0.5034], ["Si", 0.8333, 0.8333, 0.5034], ["Si", 0.6667, 1.0, 0.5034], ["Si", 0.8333, 0.3333, 0.5034], ["Si", 0.0, 0.6667, 0.5034], ["Si", 0.0, 0.1667, 0.5034], ["C", 0.1667, 0.6667, 0.4892], ["C", 0.3333, 0.0, 0.4892], ["C", 0.1667, 0.1667, 0.4892], ["C", 0.3333, 0.5, 0.4892], ["C", 0.5, 0.8333, 0.4892], ["C", 0.5, 0.3333, 0.4892], ["C", 0.6667, 0.6667, 0.4892], ["C", 0.8333, 0.0, 0.4892], ["C", 0.6667, 0.1667, 0.4892], ["C", 0.8333, 0.5, 0.4892], ["C", 0.0, 0.8333, 0.4892], ["C", 0.0, 0.3333, 0.4892], ["Si", 0.1667, 0.6667, 0.4468], ["Si", 0.3333, 0.0, 0.4468], ["Si", 0.1667, 0.1667, 0.4468], ["Si", 0.3333, 0.5, 0.4468], ["Si", 0.5, 0.8333, 0.4468], ["Si", 0.5, 0.3333, 0.4468], ["Si", 0.6667, 0.6667, 0.4468], ["Si", 0.8333, 0.0, 0.4468], ["Si", 0.6667, 0.1667, 0.4468], ["Si", 0.8333, 0.5, 0.4468], ["Si", 0.0, 0.8333, 0.4468], ["Si", 0.0, 0.3333, 0.4468], ["C", 1.0, 0.5, 0.4327], ["C", 0.1667, 0.8333, 0.4327], ["C", 0.0, 0.0, 0.4327], ["C", 0.1667, 0.3333, 0.4327], ["C", 0.3333, 0.6667, 0.4327], ["C", 0.3333, 0.1667, 0.4327], ["C", 0.5, 0.5, 0.4327], ["C", 0.6667, 0.8333, 0.4327], ["C", 0.5, 1.0, 0.4327], ["C", 0.6667, 0.3333, 0.4327], ["C", 0.8333, 0.6667, 0.4327], ["C", 0.8333, 0.1667, 0.4327], ["Si", 1.0, 0.5, 0.3901], ["Si", 0.1667, 0.8333, 0.3901], ["Si", 0.0, 0.0, 0.3901], ["Si", 0.1667, 0.3333, 0.3901], ["Si", 0.3333, 0.6667, 0.3901], ["Si", 0.3333, 0.1667, 0.3901], ["Si", 0.5, 0.5, 0.3901], ["Si", 0.6667, 0.8333, 0.3901], ["Si", 0.5, 1.0, 0.3901], ["Si", 0.6667, 0.3333, 0.3901], ["Si", 0.8333, 0.6667, 0.3901], ["Si", 0.8333, 0.1667, 0.3901], ["C", 0.1667, 0.6667, 0.3759], ["C", 0.3333, 0.0, 0.3759], ["C", 0.1667, 0.1667, 0.3759], ["C", 0.3333, 0.5, 0.3759], ["C", 0.5, 0.8333, 0.3759], ["C", 0.5, 0.3333, 0.3759], ["C", 0.6667, 0.6667, 0.3759], ["C", 0.8333, 0.0, 0.3759], ["C", 0.6667, 0.1667, 0.3759], ["C", 0.8333, 0.5, 0.3759], ["C", 0.0, 0.8333, 0.3759], ["C", 0.0, 0.3333, 0.3759], ["H", 0.1667, 0.6667, 0.3518], ["H", 0.3333, 0.0, 0.3518], ["H", 0.1667, 0.1667, 0.3518], ["H", 0.3333, 0.5, 0.3518], ["H", 0.5, 0.8333, 0.3518], ["H", 0.5, 0.3333, 0.3518], ["H", 0.6667, 0.6667, 0.3518], ["H", 0.8333, 0.0, 0.3518], ["H", 0.6667, 0.1667, 0.3518], ["H", 0.8333, 0.5, 0.3518], ["H", 0.0, 0.8333, 0.3518], ["H", 0.0, 0.3333, 0.3518], ["Si", 0.0066, 0.4969, 0.9997], ["Si", 0.1686, 0.836, 0.9994], ["Si", 0.998, 0.9999, 0.9979], ["Si", 0.1677, 0.3288, 0.9997], ["Si", 0.3332, 0.6645, 0.9992], ["Si", 0.3384, 0.1669, 0.9995], ["Si", 0.4992, 0.4979, 0.9987], ["Si", 0.6672, 0.8313, 0.0013], ["Si", 0.5018, 0.0007, 0.0008], ["Si", 0.6695, 0.3355, 0.0004], ["Si", 0.8355, 0.6656, 0.0001], ["Si", 0.8347, 0.1683, 0.9995], ["C", 0.1688, 0.6674, 0.0136], ["C", 0.3356, 0.0005, 0.0144], ["C", 0.1683, 0.1635, 0.0134], ["C", 0.3333, 0.4987, 0.0134], ["C", 0.4995, 0.8314, 0.0138], ["C", 0.502, 0.3344, 0.014], ["C", 0.6672, 0.6642, 0.014], ["C", 0.8332, 0.0001, 0.0139], ["C", 0.668, 0.1678, 0.0143], ["C", 0.8389, 0.5003, 0.0137], ["C", 0.0003, 0.8342, 0.0132], ["C", 0.0026, 0.3308, 0.0143], ["Si", 0.167, 0.6668, 0.0563], ["Si", 0.3336, 0.0003, 0.0567], ["Si", 0.1668, 0.1658, 0.0561], ["Si", 0.3333, 0.4998, 0.0563], ["Si", 0.4995, 0.8328, 0.0567], ["Si", 0.5001, 0.3336, 0.0565], ["Si", 0.6667, 0.666, 0.0566], ["Si", 0.8337, 0.0003, 0.0564], ["Si", 0.6669, 0.1669, 0.0567], ["Si", 0.8346, 0.5002, 0.0565], ["Si", 0.0, 0.8338, 0.0561], ["Si", 0.0004, 0.3328, 0.0566], ["C", 0.1667, 0.5, 0.0707], ["C", 0.3333, 0.8333, 0.0707], ["C", 0.1667, 1.0, 0.0707], ["C", 0.3333, 0.3333, 0.0707], ["C", 0.5, 0.6667, 0.0707], ["C", 0.5, 0.1667, 0.0707], ["C", 0.6667, 0.5, 0.0707], ["C", 0.8333, 0.8333, 0.0707], ["C", 0.6667, 1.0, 0.0707], ["C", 0.8333, 0.3333, 0.0707], ["C", 0.0, 0.6667, 0.0707], ["C", 0.0, 0.1667, 0.0707], ["Si", 0.1667, 0.5, 0.1133], ["Si", 0.3333, 0.8333, 0.1133], ["Si", 0.1667, 1.0, 0.1133], ["Si", 0.3333, 0.3333, 0.1133], ["Si", 0.5, 0.6667, 0.1133], ["Si", 0.5, 0.1667, 0.1133], ["Si", 0.6667, 0.5, 0.1133], ["Si", 0.8333, 0.8333, 0.1133], ["Si", 0.6667, 1.0, 0.1133], ["Si", 0.8333, 0.3333, 0.1133], ["Si", 0.0, 0.6667, 0.1133], ["Si", 0.0, 0.1667, 0.1133], ["C", 0.1667, 0.6667, 0.1275], ["C", 0.3333, 0.0, 0.1275], ["C", 0.1667, 0.1667, 0.1275], ["C", 0.3333, 0.5, 0.1275], ["C", 0.5, 0.8333, 0.1275], ["C", 0.5, 0.3333, 0.1275], ["C", 0.6667, 0.6667, 0.1275], ["C", 0.8333, 0.0, 0.1275], ["C", 0.6667, 0.1667, 0.1275], ["C", 0.8333, 0.5, 0.1275], ["C", 0.0, 0.8333, 0.1275], ["C", 0.0, 0.3333, 0.1275], ["Si", 0.1667, 0.6667, 0.17], ["Si", 0.3333, 0.0, 0.17], ["Si", 0.1667, 0.1667, 0.17], ["Si", 0.3333, 0.5, 0.17], ["Si", 0.5, 0.8333, 0.17], ["Si", 0.5, 0.3333, 0.17], ["Si", 0.6667, 0.6667, 0.17], ["Si", 0.8333, 0.0, 0.17], ["Si", 0.6667, 0.1667, 0.17], ["Si", 0.8333, 0.5, 0.17], ["Si", 0.0, 0.8333, 0.17], ["Si", 0.0, 0.3333, 0.17], ["C", 1.0, 0.5, 0.1841], ["C", 0.1667, 0.8333, 0.1841], ["C", 0.0, 0.0, 0.1841], ["C", 0.1667, 0.3333, 0.1841], ["C", 0.3333, 0.6667, 0.1841], ["C", 0.3333, 0.1667, 0.1841], ["C", 0.5, 0.5, 0.1841], ["C", 0.6667, 0.8333, 0.1841], ["C", 0.5, 1.0, 0.1841], ["C", 0.6667, 0.3333, 0.1841], ["C", 0.8333, 0.6667, 0.1841], ["C", 0.8333, 0.1667, 0.1841], ["Si", 1.0, 0.5, 0.2267], ["Si", 0.1667, 0.8333, 0.2267], ["Si", 0.0, 0.0, 0.2267], ["Si", 0.1667, 0.3333, 0.2267], ["Si", 0.3333, 0.6667, 0.2267], ["Si", 0.3333, 0.1667, 0.2267], ["Si", 0.5, 0.5, 0.2267], ["Si", 0.6667, 0.8333, 0.2267], ["Si", 0.5, 1.0, 0.2267], ["Si", 0.6667, 0.3333, 0.2267], ["Si", 0.8333, 0.6667, 0.2267], ["Si", 0.8333, 0.1667, 0.2267], ["C", 0.1667, 0.6667, 0.2409], ["C", 0.3333, 0.0, 0.2409], ["C", 0.1667, 0.1667, 0.2409], ["C", 0.3333, 0.5, 0.2409], ["C", 0.5, 0.8333, 0.2409], ["C", 0.5, 0.3333, 0.2409], ["C", 0.6667, 0.6667, 0.2409], ["C", 0.8333, 0.0, 0.2409], ["C", 0.6667, 0.1667, 0.2409], ["C", 0.8333, 0.5, 0.2409], ["C", 0.0, 0.8333, 0.2409], ["C", 0.0, 0.3333, 0.2409], ["H", 0.1667, 0.6667, 0.2649], ["H", 0.3333, 0.0, 0.2649], ["H", 0.1667, 0.1667, 0.2649], ["H", 0.3333, 0.5, 0.2649], ["H", 0.5, 0.8333, 0.2649], ["H", 0.5, 0.3333, 0.2649], ["H", 0.6667, 0.6667, 0.2649], ["H", 0.8333, 0.0, 0.2649], ["H", 0.6667, 0.1667, 0.2649], ["H", 0.8333, 0.5, 0.2649], ["H", 0.0, 0.8333, 0.2649], ["H", 0.0, 0.3333, 0.2649], ["Tm", 0.6573, 0.2367, 0.804], ["O", 0.2605, 0.1145, 0.7299], ["O", 0.7843, 0.6332, 0.8388], ["Tm", 0.5037, 0.8249, 0.8774], ["Tm", 0.1651, 0.5557, 0.738], ["Tm", 0.6555, 0.1546, 0.6846], ["Tm", 0.0132, 0.3695, 0.8216], ["O", 0.3375, 0.182, 0.6557], ["O", 0.0588, 0.9738, 0.8963], ["O", 0.1374, 0.2602, 0.8306], ["O", 0.0554, 0.7693, 0.8594], ["O", 0.9286, 0.8668, 0.7143], ["O", 0.3172, 0.8735, 0.8704], ["O", 0.4256, 0.5031, 0.8354], ["O", 0.6277, 0.7932, 0.715], ["O", 0.9928, 0.008, 0.9613], ["Tm", 0.8305, 0.9516, 0.6846], ["Tm", 0.3156, 0.9038, 0.8184], ["O", 0.0177, 0.4859, 0.9629], ["O", 0.3275, 0.6615, 0.9612], ["O", 0.7242, 0.3178, 0.9056], ["Tm", 0.6629, 0.657, 0.9361], ["O", 0.6751, 0.3435, 0.9635], ["Tm", 0.4702, 0.1677, 0.7469], ["O", 0.6902, 0.824, 0.9001], ["Ti", 0.2137, 0.9765, 0.8779], ["Tm", 0.3193, 0.8458, 0.6835], ["O", 0.7469, 0.5774, 0.7086], ["Tm", 0.9676, 0.6687, 0.6857], ["O", 0.9981, 0.512, 0.6539], ["Tm", 0.78, 0.4556, 0.7444], ["O", 0.3583, 0.7372, 0.7673], ["O", 0.3149, 0.648, 0.8942], ["O", 0.5073, 0.8475, 0.8292], ["Tm", 0.3841, 0.6404, 0.8075], ["O", 0.8509, 0.4397, 0.8157], ["Tm", 0.097, 0.9087, 0.7452], ["O", 0.1572, 0.3751, 0.7142], ["O", 0.171, 0.3227, 0.9627], ["Tm", 0.8848, 0.1793, 0.7566], ["O", 0.6735, 0.949, 0.7612], ["O", 0.3426, 0.1196, 0.903], ["Ti", 0.1428, 0.6539, 0.8738], ["O", 0.5707, 0.326, 0.8409], ["Tm", 0.3105, 0.3088, 0.8602], ["Tm", 0.7184, 0.9278, 0.8081], ["Tm", 0.4783, 0.6412, 0.6818], ["O", 0.9362, 0.9915, 0.7724], ["O", 0.0019, 0.0148, 0.6545], ["Tm", 0.8611, 0.501, 0.9355], ["O", 0.6551, 0.8226, 0.6536], ["O", 0.3515, 0.1705, 0.9625], ["O", 0.4987, 0.0009, 0.6541], ["O", 0.4568, 0.0571, 0.7883], ["Tm", 0.3164, 0.8219, 0.9348], ["O", 0.0626, 0.4014, 0.7746], ["O", 0.5377, 0.9789, 0.9101], ["O", 0.2237, 0.3274, 0.9022], ["O", 0.8249, 0.1673, 0.653], ["Tm", 0.7662, 0.4434, 0.8658], ["O", 0.8191, 0.1612, 0.8087], ["Tm", 0.9694, 0.6714, 0.8121], ["O", 0.1909, 0.6519, 0.8245], ["Tm", 0.6018, 0.5085, 0.8113], ["Tm", 0.5355, 0.1801, 0.9314], ["O", 0.6664, 0.3332, 0.6539], ["O", 0.1797, 0.8469, 0.9631], ["O", 0.7268, 0.2423, 0.7575], ["Tm", 0.8636, 0.7988, 0.8747], ["Ti", 0.5042, 0.8473, 0.7393], ["O", 0.8415, 0.1402, 0.7079], ["O", 0.1491, 0.8193, 0.6543], ["O", 0.0952, 0.6506, 0.9135], ["Tm", 0.0012, 0.3457, 0.6816], ["Tm", 0.7623, 0.7789, 0.7501], ["O", 0.4894, 0.9934, 0.7183], ["O", 0.3365, 0.6826, 0.6532], ["O", 0.8288, 0.1705, 0.9629], ["O", 0.2511, 0.0745, 0.8428], ["O", 1.0, 0.4698, 0.8663], ["Tm", 0.1877, 0.4764, 0.9303], ["O", 0.1493, 0.7756, 0.7183], ["O", 0.8141, 0.6515, 0.6529], ["O", 0.5046, 0.9994, 0.9634], ["Tm", 0.0683, 0.0492, 0.813], ["O", 0.6632, 0.825, 0.9639], ["O", 0.3587, 0.7017, 0.711], ["Tm", 0.1771, 0.1482, 0.934], ["O", 0.9577, 0.4818, 0.7146], ["O", 0.167, 0.3348, 0.6545], ["Ti", 0.6123, 0.4442, 0.6832], ["O", 0.6062, 0.2978, 0.7094], ["O", 0.6046, 0.6953, 0.7891], ["Tm", 0.253, 0.2496, 0.6923], ["O", 0.8782, 0.9295, 0.8367], ["O", 0.8282, 0.6561, 0.9628], ["O", 0.8711, 0.6642, 0.7686], ["O", 0.5194, 0.504, 0.6511], ["O", 0.4986, 0.5023, 0.962], ["O", 0.4556, 0.4361, 0.7029], ["Tm", 0.7172, 0.9968, 0.9351], ["O", 0.1321, 0.8882, 0.7945], ["O", 0.5823, 0.3674, 0.7745], ["O", 0.7735, 0.598, 0.9018]]}, "structure_after_r2scan": {"lattice_angstrom": [[9.228, 5.328, 0.0], [-9.228, 5.328, 0.0], [0.0, 0.0, 44.432]], "sites_fractional": [["Si", 0.9979, 0.5028, 0.6171], ["Si", 0.1601, 0.8314, 0.6175], ["Si", 0.0042, 0.0067, 0.6184], ["Si", 0.1684, 0.3352, 0.6178], ["Si", 0.331, 0.6675, 0.6157], ["Si", 0.3351, 0.1702, 0.6188], ["Si", 0.5055, 0.499, 0.6142], ["Si", 0.6592, 0.8291, 0.6161], ["Si", 0.4948, 0.9973, 0.6166], ["Si", 0.6655, 0.3322, 0.6166], ["Si", 0.8319, 0.6752, 0.6168], ["Si", 0.8287, 0.1651, 0.6155], ["C", 0.1642, 0.6671, 0.6025], ["C", 0.3294, 0.0, 0.6041], ["C", 0.169, 0.1701, 0.6035], ["C", 0.3349, 0.5008, 0.6032], ["C", 0.497, 0.8339, 0.6019], ["C", 0.5, 0.3306, 0.6019], ["C", 0.6657, 0.6686, 0.6011], ["C", 0.8317, 0.9984, 0.6037], ["C", 0.6627, 0.165, 0.6024], ["C", 0.8313, 0.5032, 0.6036], ["C", 0.0002, 0.8387, 0.6027], ["C", 0.9994, 0.3345, 0.6036], ["Si", 0.166, 0.6668, 0.5602], ["Si", 0.3322, 0.0, 0.5608], ["Si", 0.1672, 0.167, 0.5607], ["Si", 0.3333, 0.4998, 0.5602], ["Si", 0.4995, 0.8335, 0.5598], ["Si", 0.4997, 0.3321, 0.5599], ["Si", 0.6669, 0.6673, 0.5595], ["Si", 0.8332, 0.9991, 0.5605], ["Si", 0.6654, 0.1661, 0.56], ["Si", 0.8328, 0.5007, 0.5606], ["Si", 0.0004, 0.8348, 0.5604], ["Si", 0.0002, 0.3337, 0.5605], ["C", 0.1667, 0.5, 0.5461], ["C", 0.3333, 0.8333, 0.5461], ["C", 0.1667, 1.0, 0.5461], ["C", 0.3333, 0.3333, 0.5461], ["C", 0.5, 0.6667, 0.5461], ["C", 0.5, 0.1667, 0.5461], ["C", 0.6667, 0.5, 0.5461], ["C", 0.8333, 0.8333, 0.5461], ["C", 0.6667, 1.0, 0.5461], ["C", 0.8333, 0.3333, 0.5461], ["C", 0.0, 0.6667, 0.5461], ["C", 0.0, 0.1667, 0.5461], ["Si", 0.1667, 0.5, 0.5034], ["Si", 0.3333, 0.8333, 0.5034], ["Si", 0.1667, 1.0, 0.5034], ["Si", 0.3333, 0.3333, 0.5034], ["Si", 0.5, 0.6667, 0.5034], ["Si", 0.5, 0.1667, 0.5034], ["Si", 0.6667, 0.5, 0.5034], ["Si", 0.8333, 0.8333, 0.5034], ["Si", 0.6667, 1.0, 0.5034], ["Si", 0.8333, 0.3333, 0.5034], ["Si", 0.0, 0.6667, 0.5034], ["Si", 0.0, 0.1667, 0.5034], ["C", 0.1667, 0.6667, 0.4892], ["C", 0.3333, 0.0, 0.4892], ["C", 0.1667, 0.1667, 0.4892], ["C", 0.3333, 0.5, 0.4892], ["C", 0.5, 0.8333, 0.4892], ["C", 0.5, 0.3333, 0.4892], ["C", 0.6667, 0.6667, 0.4892], ["C", 0.8333, 0.0, 0.4892], ["C", 0.6667, 0.1667, 0.4892], ["C", 0.8333, 0.5, 0.4892], ["C", 0.0, 0.8333, 0.4892], ["C", 0.0, 0.3333, 0.4892], ["Si", 0.1667, 0.6667, 0.4468], ["Si", 0.3333, 0.0, 0.4468], ["Si", 0.1667, 0.1667, 0.4468], ["Si", 0.3333, 0.5, 0.4468], ["Si", 0.5, 0.8333, 0.4468], ["Si", 0.5, 0.3333, 0.4468], ["Si", 0.6667, 0.6667, 0.4468], ["Si", 0.8333, 0.0, 0.4468], ["Si", 0.6667, 0.1667, 0.4468], ["Si", 0.8333, 0.5, 0.4468], ["Si", 0.0, 0.8333, 0.4468], ["Si", 0.0, 0.3333, 0.4468], ["C", 1.0, 0.5, 0.4327], ["C", 0.1667, 0.8333, 0.4327], ["C", 0.0, 0.0, 0.4327], ["C", 0.1667, 0.3333, 0.4327], ["C", 0.3333, 0.6667, 0.4327], ["C", 0.3333, 0.1667, 0.4327], ["C", 0.5, 0.5, 0.4327], ["C", 0.6667, 0.8333, 0.4327], ["C", 0.5, 1.0, 0.4327], ["C", 0.6667, 0.3333, 0.4327], ["C", 0.8333, 0.6667, 0.4327], ["C", 0.8333, 0.1667, 0.4327], ["Si", 1.0, 0.5, 0.3901], ["Si", 0.1667, 0.8333, 0.3901], ["Si", 0.0, 0.0, 0.3901], ["Si", 0.1667, 0.3333, 0.3901], ["Si", 0.3333, 0.6667, 0.3901], ["Si", 0.3333, 0.1667, 0.3901], ["Si", 0.5, 0.5, 0.3901], ["Si", 0.6667, 0.8333, 0.3901], ["Si", 0.5, 1.0, 0.3901], ["Si", 0.6667, 0.3333, 0.3901], ["Si", 0.8333, 0.6667, 0.3901], ["Si", 0.8333, 0.1667, 0.3901], ["C", 0.1667, 0.6667, 0.3759], ["C", 0.3333, 0.0, 0.3759], ["C", 0.1667, 0.1667, 0.3759], ["C", 0.3333, 0.5, 0.3759], ["C", 0.5, 0.8333, 0.3759], ["C", 0.5, 0.3333, 0.3759], ["C", 0.6667, 0.6667, 0.3759], ["C", 0.8333, 0.0, 0.3759], ["C", 0.6667, 0.1667, 0.3759], ["C", 0.8333, 0.5, 0.3759], ["C", 0.0, 0.8333, 0.3759], ["C", 0.0, 0.3333, 0.3759], ["H", 0.1667, 0.6667, 0.3518], ["H", 0.3333, 0.0, 0.3518], ["H", 0.1667, 0.1667, 0.3518], ["H", 0.3333, 0.5, 0.3518], ["H", 0.5, 0.8333, 0.3518], ["H", 0.5, 0.3333, 0.3518], ["H", 0.6667, 0.6667, 0.3518], ["H", 0.8333, 0.0, 0.3518], ["H", 0.6667, 0.1667, 0.3518], ["H", 0.8333, 0.5, 0.3518], ["H", 0.0, 0.8333, 0.3518], ["H", 0.0, 0.3333, 0.3518], ["Si", 0.0055, 0.4948, 0.9999], ["Si", 0.1671, 0.8344, 0.9996], ["Si", 0.9962, 0.9977, 0.9984], ["Si", 0.1663, 0.3262, 0.0001], ["Si", 0.3317, 0.6626, 0.9995], ["Si", 0.3372, 0.1651, 0.9999], ["Si", 0.497, 0.4958, 0.999], ["Si", 0.6661, 0.8301, 0.0014], ["Si", 0.5003, 0.9985, 0.001], ["Si", 0.6673, 0.3334, 0.0007], ["Si", 0.8346, 0.6638, 0.0002], ["Si", 0.8331, 0.1668, 0.9997], ["C", 0.1675, 0.666, 0.0136], ["C", 0.3343, 0.9987, 0.0145], ["C", 0.1672, 0.1616, 0.0136], ["C", 0.3317, 0.497, 0.0135], ["C", 0.4985, 0.8297, 0.0138], ["C", 0.5006, 0.3331, 0.0142], ["C", 0.6662, 0.6629, 0.0139], ["C", 0.8318, 0.9988, 0.014], ["C", 0.6665, 0.166, 0.0143], ["C", 0.8375, 0.4984, 0.0136], ["C", 0.9991, 0.8324, 0.0133], ["C", 0.0014, 0.329, 0.0144], ["Si", 0.1668, 0.6665, 0.0563], ["Si", 0.3334, 0.9999, 0.0567], ["Si", 0.1666, 0.1654, 0.0563], ["Si", 0.3329, 0.4995, 0.0563], ["Si", 0.4992, 0.8324, 0.0567], ["Si", 0.4998, 0.3333, 0.0566], ["Si", 0.6665, 0.6657, 0.0565], ["Si", 0.8334, 0.0, 0.0565], ["Si", 0.6665, 0.1665, 0.0567], ["Si", 0.8345, 0.4998, 0.0565], ["Si", 0.9998, 0.8334, 0.0562], ["Si", 0.0002, 0.3324, 0.0566], ["C", 0.1667, 0.5, 0.0707], ["C", 0.3333, 0.8333, 0.0707], ["C", 0.1667, 1.0, 0.0707], ["C", 0.3333, 0.3333, 0.0707], ["C", 0.5, 0.6667, 0.0707], ["C", 0.5, 0.1667, 0.0707], ["C", 0.6667, 0.5, 0.0707], ["C", 0.8333, 0.8333, 0.0707], ["C", 0.6667, 1.0, 0.0707], ["C", 0.8333, 0.3333, 0.0707], ["C", 0.0, 0.6667, 0.0707], ["C", 0.0, 0.1667, 0.0707], ["Si", 0.1667, 0.5, 0.1133], ["Si", 0.3333, 0.8333, 0.1133], ["Si", 0.1667, 1.0, 0.1133], ["Si", 0.3333, 0.3333, 0.1133], ["Si", 0.5, 0.6667, 0.1133], ["Si", 0.5, 0.1667, 0.1133], ["Si", 0.6667, 0.5, 0.1133], ["Si", 0.8333, 0.8333, 0.1133], ["Si", 0.6667, 1.0, 0.1133], ["Si", 0.8333, 0.3333, 0.1133], ["Si", 0.0, 0.6667, 0.1133], ["Si", 0.0, 0.1667, 0.1133], ["C", 0.1667, 0.6667, 0.1275], ["C", 0.3333, 0.0, 0.1275], ["C", 0.1667, 0.1667, 0.1275], ["C", 0.3333, 0.5, 0.1275], ["C", 0.5, 0.8333, 0.1275], ["C", 0.5, 0.3333, 0.1275], ["C", 0.6667, 0.6667, 0.1275], ["C", 0.8333, 0.0, 0.1275], ["C", 0.6667, 0.1667, 0.1275], ["C", 0.8333, 0.5, 0.1275], ["C", 0.0, 0.8333, 0.1275], ["C", 0.0, 0.3333, 0.1275], ["Si", 0.1667, 0.6667, 0.17], ["Si", 0.3333, 0.0, 0.17], ["Si", 0.1667, 0.1667, 0.17], ["Si", 0.3333, 0.5, 0.17], ["Si", 0.5, 0.8333, 0.17], ["Si", 0.5, 0.3333, 0.17], ["Si", 0.6667, 0.6667, 0.17], ["Si", 0.8333, 0.0, 0.17], ["Si", 0.6667, 0.1667, 0.17], ["Si", 0.8333, 0.5, 0.17], ["Si", 0.0, 0.8333, 0.17], ["Si", 0.0, 0.3333, 0.17], ["C", 1.0, 0.5, 0.1841], ["C", 0.1667, 0.8333, 0.1841], ["C", 0.0, 0.0, 0.1841], ["C", 0.1667, 0.3333, 0.1841], ["C", 0.3333, 0.6667, 0.1841], ["C", 0.3333, 0.1667, 0.1841], ["C", 0.5, 0.5, 0.1841], ["C", 0.6667, 0.8333, 0.1841], ["C", 0.5, 1.0, 0.1841], ["C", 0.6667, 0.3333, 0.1841], ["C", 0.8333, 0.6667, 0.1841], ["C", 0.8333, 0.1667, 0.1841], ["Si", 1.0, 0.5, 0.2267], ["Si", 0.1667, 0.8333, 0.2267], ["Si", 0.0, 0.0, 0.2267], ["Si", 0.1667, 0.3333, 0.2267], ["Si", 0.3333, 0.6667, 0.2267], ["Si", 0.3333, 0.1667, 0.2267], ["Si", 0.5, 0.5, 0.2267], ["Si", 0.6667, 0.8333, 0.2267], ["Si", 0.5, 1.0, 0.2267], ["Si", 0.6667, 0.3333, 0.2267], ["Si", 0.8333, 0.6667, 0.2267], ["Si", 0.8333, 0.1667, 0.2267], ["C", 0.1667, 0.6667, 0.2409], ["C", 0.3333, 0.0, 0.2409], ["C", 0.1667, 0.1667, 0.2409], ["C", 0.3333, 0.5, 0.2409], ["C", 0.5, 0.8333, 0.2409], ["C", 0.5, 0.3333, 0.2409], ["C", 0.6667, 0.6667, 0.2409], ["C", 0.8333, 0.0, 0.2409], ["C", 0.6667, 0.1667, 0.2409], ["C", 0.8333, 0.5, 0.2409], ["C", 0.0, 0.8333, 0.2409], ["C", 0.0, 0.3333, 0.2409], ["H", 0.1667, 0.6667, 0.2649], ["H", 0.3333, 0.0, 0.2649], ["H", 0.1667, 0.1667, 0.2649], ["H", 0.3333, 0.5, 0.2649], ["H", 0.5, 0.8333, 0.2649], ["H", 0.5, 0.3333, 0.2649], ["H", 0.6667, 0.6667, 0.2649], ["H", 0.8333, 0.0, 0.2649], ["H", 0.6667, 0.1667, 0.2649], ["H", 0.8333, 0.5, 0.2649], ["H", 0.0, 0.8333, 0.2649], ["H", 0.0, 0.3333, 0.2649], ["Tm", 0.65, 0.2194, 0.8029], ["O", 0.2433, 0.0785, 0.7286], ["O", 0.7729, 0.6157, 0.8389], ["Tm", 0.4959, 0.8135, 0.878], ["Tm", 0.1476, 0.532, 0.7375], ["Tm", 0.6444, 0.1274, 0.6846], ["Tm", 0.0017, 0.3503, 0.8226], ["O", 0.3454, 0.1862, 0.6558], ["O", 0.0459, 0.9597, 0.8971], ["O", 0.1285, 0.2428, 0.8309], ["O", 0.0475, 0.7589, 0.859], ["O", 0.9145, 0.8304, 0.7142], ["O", 0.3076, 0.8608, 0.8725], ["O", 0.414, 0.4865, 0.8344], ["O", 0.613, 0.7606, 0.7149], ["O", 0.9892, 0.0037, 0.9618], ["Tm", 0.8226, 0.9128, 0.6821], ["Tm", 0.3011, 0.8913, 0.8208], ["O", 0.017, 0.483, 0.9629], ["O", 0.3248, 0.6584, 0.9614], ["O", 0.7204, 0.3065, 0.9067], ["Tm", 0.6601, 0.6532, 0.937], ["O", 0.6709, 0.3395, 0.9638], ["Tm", 0.4507, 0.1336, 0.7469], ["O", 0.6845, 0.8151, 0.8999], ["Ti", 0.2, 0.9613, 0.879], ["Tm", 0.307, 0.8201, 0.6828], ["O", 0.7154, 0.536, 0.7034], ["Tm", 0.9476, 0.6475, 0.6845], ["O", 0.9944, 0.5057, 0.6542], ["Tm", 0.7561, 0.4307, 0.7418], ["O", 0.345, 0.7108, 0.766], ["O", 0.3065, 0.6355, 0.8945], ["O", 0.495, 0.8337, 0.8297], ["Tm", 0.3689, 0.6251, 0.8077], ["O", 0.8367, 0.4195, 0.8176], ["Tm", 0.0823, 0.8748, 0.7451], ["O", 0.1051, 0.3152, 0.7181], ["O", 0.1692, 0.3164, 0.9631], ["Tm", 0.8893, 0.1698, 0.7523], ["O", 0.6605, 0.9269, 0.7603], ["O", 0.3322, 0.1057, 0.9036], ["Ti", 0.1343, 0.6419, 0.8748], ["O", 0.5532, 0.3107, 0.8416], ["Tm", 0.3067, 0.2924, 0.86], ["Tm", 0.7045, 0.9148, 0.8075], ["Tm", 0.466, 0.6157, 0.6804], ["O", 0.9275, 0.9783, 0.7711], ["O", 0.0132, 0.0266, 0.6557], ["Tm", 0.8563, 0.494, 0.936], ["O", 0.6399, 0.8114, 0.6531], ["O", 0.3497, 0.1671, 0.9628], ["O", 0.4856, 0.9866, 0.654], ["O", 0.4452, 0.037, 0.7897], ["Tm", 0.3126, 0.8178, 0.935], ["O", 0.0577, 0.3942, 0.7764], ["O", 0.5352, 0.9729, 0.9101], ["O", 0.2206, 0.3171, 0.9022], ["O", 0.8168, 0.1629, 0.6523], ["Tm", 0.7518, 0.4256, 0.8664], ["O", 0.8099, 0.1465, 0.8097], ["Tm", 0.9582, 0.6509, 0.8124], ["O", 0.1801, 0.6416, 0.8249], ["Tm", 0.5913, 0.4914, 0.8103], ["Tm", 0.529, 0.1724, 0.9325], ["O", 0.6599, 0.3197, 0.6541], ["O", 0.1776, 0.8447, 0.9632], ["O", 0.7225, 0.2244, 0.7569], ["Tm", 0.8532, 0.7846, 0.8743], ["Ti", 0.4912, 0.8169, 0.7382], ["O", 0.8208, 0.0988, 0.706], ["O", 0.1442, 0.8143, 0.6545], ["O", 0.0879, 0.6459, 0.9139], ["Tm", 0.9873, 0.326, 0.6801], ["Tm", 0.7521, 0.7679, 0.7509], ["O", 0.4734, 0.9624, 0.7182], ["O", 0.3322, 0.6716, 0.6526], ["O", 0.8264, 0.1687, 0.963], ["O", 0.2382, 0.057, 0.8432], ["O", 0.9912, 0.4573, 0.8673], ["Tm", 0.1854, 0.4692, 0.9313], ["O", 0.1314, 0.7398, 0.7181], ["O", 0.835, 0.7015, 0.6528], ["O", 0.5018, 0.9952, 0.9636], ["Tm", 0.0563, 0.0329, 0.8125], ["O", 0.6622, 0.824, 0.964], ["O", 0.3406, 0.6668, 0.7104], ["Tm", 0.1729, 0.1397, 0.9346], ["O", 0.9357, 0.4504, 0.7141], ["O", 0.1697, 0.3381, 0.6552], ["Ti", 0.5656, 0.3909, 0.6826], ["O", 0.5791, 0.2587, 0.7097], ["O", 0.5934, 0.68, 0.7895], ["Tm", 0.2157, 0.2066, 0.6909], ["O", 0.865, 0.9124, 0.8358], ["O", 0.8266, 0.6521, 0.9629], ["O", 0.8524, 0.6392, 0.7682], ["O", 0.5299, 0.4974, 0.6506], ["O", 0.494, 0.4983, 0.9622], ["O", 0.4147, 0.3996, 0.7014], ["Tm", 0.7184, 0.9954, 0.935], ["O", 0.119, 0.8691, 0.7944], ["O", 0.5669, 0.3416, 0.7738], ["O", 0.7621, 0.5842, 0.9019]]}, "definitions": "The barrier for holes is the channel's valence edge less the insulator's, and that for electrons is the insulator's conduction edge less the channel's. By our own rule, the glass's valence edge passes over one filled level for every 20 anions, which in oxides usually puts it 0.2 to 0.7 eV under the highest, and with nitrogen can put it further. Its conduction edge passes over up to as many empty levels that are spread over fewer than ten atoms.", "run_times": ["r²SCAN and HSE06 on the channel's crystal in our DFT code (8 atoms): 8 s on 16 vCPUs (Intel Xeon).", "melt, quench and vibrations of the glass with PET-MAD, 6 runs (102 atoms): 2,441 to 3,265 s each on 4 vCPUs (AMD EPYC).", "r²SCAN relaxation of the glass in our DFT code, 6 runs (102 atoms): 135 to 993 s each on 16 vCPUs (AMD EPYC, Intel Xeon).", "levels of the glass in our DFT code, once with HSE06 and twice with dielectric-dependent PBE0, 6 runs (102 atoms): 240 to 572 s each on 16 vCPUs (AMD EPYC, Intel Xeon).", "melt and quench of the insulator on the channel with PET-MAD, 10 runs (272 atoms): 594 to 1,373 s each on 16 vCPUs (AMD EPYC, Intel Xeon).", "r²SCAN relaxation of the stack in our DFT code, 10 runs (368 atoms): 253 to 580 s each on 16 vCPUs (Intel Xeon)."]}